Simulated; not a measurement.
{"formula": "Nb6BiSb", "space_group": "Pm-3", "property": "relaxed structure and formation energy", "method": {"name": "r²SCAN", "program": "our DFT code", "known_error": "On compounds other than oxides and halides in our tests, it missed measured formation enthalpies by 0.06 eV per atom and volumes by 1.6% on average. Its competing phases and elements may have used any of our builds. Put on one zero, their energies agreed within 0.13 meV per atom in nine of ten, but about one magnetic run in fifty ended in another state."}, "notes": ["A learned potential took the relaxation's first steps, and DFT finished it. No distortion of lower symmetry was looked for, except any that an order of spins or orbitals brings, so the crystal may be unstable against one.", "The values with spin–orbit coupling rest on a further run, with no atom moved. All the others leave it out. In our tests on six compounds, our DFT code and VASP differed by 0.01 eV per atom on average in the coupling's effect on the formation energy.", "The hull is built from a list of measured and predicted phases of these elements, in the same method. Most of those were relaxed by a learned potential and then loosely by DFT, which in a few left the potential's cell as it was.", "In our tests the cohesive energies of 22 transition metals missed by 0.4 eV per atom on average, and a compound carries its elements' errors in proportion.", "Without spin–orbit coupling, which lowers free atoms of Tl, Pb, Bi and Po, the cohesive energy is too high.", "The states at the Fermi level are averaged over about 0.1 eV.", "The formation energy is relative to bcc Nb, rhombohedral Bi and rhombohedral Sb.", "Our list of phases has no other structure of this formula, so none was compared."], "structure": {"cell": {"a": 5.317}, "sites": [["Nb", "6f", 0.2529, 0, 0.5], ["Bi", "1a", 0, 0, 0], ["Sb", "1b", 0.5, 0.5, 0.5]], "relaxed_in": "r²SCAN", "before_relaxation": {"source": "a guess, made by putting other elements into another crystal's structure, and relaxing or resizing it with learned potentials", "space_group": "Pm-3", "cell": {"a": 5.324}, "sites": [["Nb", "6f", 0.254, 0, 0.5], ["Bi", "1a", 0, 0, 0], ["Sb", "1b", 0.5, 0.5, 0.5]]}}, "values": {"formation_energy_eV_per_atom": -0.203, "energy_above_hull_meV_per_atom": 3, "cohesive_energy_eV_per_atom": 5.63, "band_gap_eV": 0.0, "states_at_fermi_level_per_eV_per_atom": 0.32, "unenhanced_sommerfeld_coefficient_mJ_per_K2_per_mol_of_atoms": 0.76, "density_g_per_cm3": 9.81, "volume_Å3_per_atom": 18.79, "magnetic_order": "none", "formation_energy_with_spin_orbit_eV_per_atom": -0.184, "band_gap_with_spin_orbit_eV": 0.0, "states_at_fermi_level_with_spin_orbit_per_eV_per_atom": 0.31, "dimensions_of_bonding": 3, "is_polar": false, "nearest_neighbours_Å": {"Nb–Nb": 2.63, "Nb–Sb": 2.97, "Nb–Bi": 2.98}, "neighbours": {"Nb": "10 Nb (1 at 2.63, 1 at 2.69 and 8 at 3.26 Å), 2 Sb at 2.97 Å and 2 Bi at 2.98 Å", "Bi": "12 Nb at 2.98 Å [icosahedron]", "Sb": "12 Nb at 2.97 Å [icosahedron]"}, "lowest_mixture_of_other_formulas": [{"formula": "Nb3Bi", "space_group": "Pm-3n", "share_of_atoms": 0.5, "formation_energy_eV_per_atom": -0.047, "structure_is_from": "the Materials Project"}, {"formula": "Nb3Sb", "space_group": "Pm-3n", "share_of_atoms": 0.5, "formation_energy_eV_per_atom": -0.364, "structure_is_from": "the Materials Project"}], "energy_above_that_mixture_meV_per_atom": 3}, "notes_on_the_results": {"notes": ["The relaxed crystal is itself among the listed phases, one built by analogy with a form of Nb₆SnSb.", "No lower state came from starting with parallel spins."]}, "run_times": {"relaxation_and_ground_state": ["The learned potential PET-MAD, first guess at the structure, which DFT may not use (8 atoms): 8 s on 4 vCPUs (AMD EPYC).", "Our DFT code, r²SCAN single point, 5 runs (8 atoms): from 6 s (250 k-points, light settings) to 12 s (686 k-points) on 4 vCPUs (AMD EPYC), summing to 47 s.", "Our DFT code, r²SCAN relaxation (8 atoms, 250 k-points, 4 steps): 10 s on 4 vCPUs (AMD EPYC).", "Our DFT code, r²SCAN single point with band energies, 3 runs (8 atoms, 432 k-points): from 9 s (bands at 10 k-points) to 17 s (bands at 98 k-points) on 4 vCPUs (AMD EPYC), summing to 38 s.", "Our DFT code, r²SCAN single point with band energies (8 atoms, 432 k-points, bands at 302 k-points): 9 s on 16 vCPUs (AMD EPYC).", "Our DFT code, r²SCAN single point with density of states (8 atoms, 128 k-points, 1,024-point k-mesh for the density of states): 9 s on 4 vCPUs (AMD EPYC).", "Our DFT code, r²SCAN+SOC single point with density of states (8 atoms, 128 k-points, 1,024-point k-mesh for the density of states): 9 s on 16 vCPUs (AMD EPYC).", "Together these used 12 vCPU-minutes."]}}